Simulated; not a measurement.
{"formula": "YbBr2", "space_group": "Pbca", "property": "spin–orbit splittings at the band edges", "method": {"name": "r²SCAN with spin–orbit coupling", "program": "dft", "known_error": "In our tests on 11 semiconductors with no atom heavier than tellurium, r²SCAN's split-off energies were typically 5% under the measured ones (in Carrier and Wei, arXiv:cond-mat/0403409), while its gaps are usually too narrow, and its spin splittings have had only one test against measurement (Sakano et al., arXiv:1205.3005)."}, "notes": ["The bands, and so the gap, were made self-consistent with spin–orbit coupling, with no atom moved.", "The crystal has an inversion, which with time reversal keeps every level twofold, so no band's spins are split.", "The remaining notes are on the crystal's structure and ground state.", "A real form can lie above another if it is made at high pressure or temperature. DFT can also misrank two forms, as r²SCAN puts rutile above anatase, and hcp Co above bcc.", "r²SCAN binds trivalent Yb too weakly, by about 0.6 eV for each Yb atom beyond its usual error, and divalent YbCl₂ by 0.4, in our tests against measurement.", "r²SCAN puts ytterbium's filled 4f states too high, so the real gap may be much wider than r²SCAN's.", "With spin–orbit coupling a gap in r²SCAN+rVV10 is usually too narrow, so it needn't be nearer the real one than the gap without."], "caution": "The crystal's structure or ground state is in some doubt; see the notes after the results.", "values": {"r²SCAN_gap_without_the_coupling_eV": 1.17, "r²SCAN_gap_with_the_coupling_eV": 0.63, "valence_top_at": "Γ", "conduction_bottom_at": "Γ", "valence_spin_splitting_meV": 0, "valence_spin_splitting_coefficient_α_eV_Å": 0, "conduction_spin_splitting_meV": 0, "conduction_spin_splitting_coefficient_α_eV_Å": 0}, "structure": {"cell": {"a": 6.985, "b": 13.496, "c": 7.279}, "sites": [["Yb", "8c", 0.223, 0.1097, 0.0517], ["Br", "8c", 0.0068, 0.0346, 0.7316], ["Br", "8c", 0.1615, 0.7039, 0.3918]], "relaxed_in": "r²SCAN+rVV10", "starting_structure": "a calculated one from the Materials Project"}, "ground_state": {"method": "r²SCAN+rVV10", "program": "dft", "energy_above_hull_meV_per_atom": 11, "magnetic_order": "none"}, "notes_on_the_results": {"notes": ["Without the coupling, neither edge is a threefold level that lies clear of the other bands, so no split-off energy is given.", "The remaining notes are on the crystal's structure and ground state.", "The crystal lies 11 meV per atom above another structure of this formula, one built by analogy with a form of YbI₂, in space group P-3m1.", "The ground state's band edges weren't searched for again with spin–orbit coupling, so its gap with that may be too wide."]}, "run_times": {"this_property": ["r²SCAN single point (24 atoms, 18 k-points): 24 s on 4 vCPUs (AMD EPYC).", "r²SCAN single point (24 atoms, 64 k-points): 21 s on 16 vCPUs (AMD EPYC).", "r²SCAN single point with band energies, 2 runs (24 atoms, 18 k-points): 13 s (bands at 15 k-points) and 17 s (bands at 36 k-points) on 16 vCPUs (AMD EPYC).", "r²SCAN+SOC single point with band energies (24 atoms, 18 k-points, with a search for the band edges over many further k-points): 53 s on 16 vCPUs (AMD EPYC).", "Together these used 29 vCPU-minutes."]}}